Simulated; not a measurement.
{"property": "capture of carriers at a defect's level", "host": "wurtzite GaN", "formula": "GaN", "space_group": "P6_3mc", "defect": "Ca on a site of Ga next to Fe on a site of Ga", "symbol": "Ca_Ga–Fe_Ga", "level": "(+1/0)", "series": ["Capture at the levels of Ca_Ga–Fe_Ga in wurtzite GaN", "Capture at the (+1/0) level of Ca_Ga in wurtzite GaN, alone and with a neighbouring defect", "Capture at the (+1/0) level of Fe_Ga in wurtzite GaN, alone and with a neighbouring defect"], "method": "Every value is calculated by DFT, and not measured, in our plane-wave PAW DFT code. Each is under its method's name: the screened hybrid HSE06; DD-r²SCAN, which is r²SCAN with a share of 1/ε∞ = 0.184 of unscreened exact exchange; the middle-range hybrid HISS; or plain r²SCAN, whose gap is too narrow. The cell has 156 sites, on r²SCAN's lattice, with one mean-value k-point and smooth cutoffs centred on 480 eV (HSE06 and HISS) and 510 eV (DD-r²SCAN and r²SCAN). Each charge's start came from a search of many sites, shapes and spins in r²SCAN and HSE06, on an earlier build. HSE06 relaxed those starts. To find two states that a downhill path joins, one charge's structure is then given the other charge and relaxed. Each method relaxed both states at those spins, and followed each along the line through the minima, with closed shells kept unpolarised. Lower electronic states were searched for at both minima's structures, and not at the other points. The points take a looser SCF tolerance than the default, which moved a test's energy by under 0.2 meV. Where the carrier leaves its orbital on the defect, the difference of the two curves is extended as a straight line. Levels have Kumagai and Oba's correction (Phys. Rev. B 89, 195205), and count from that method's own band edges. The ions beyond the cell are added, as a second vibration that a point charge displaces, to the relaxation energies, Huang–Rhys factors, light, barriers and cross-sections. Cross-sections follow Alkauskas, Yan and Van de Walle (Phys. Rev. B 90, 075202), on each method's anharmonic curves. All take HSE06's electron–phonon coupling with the bands within 26 meV of the edge, uncorrected for the cell's charge, and a point charge's Sommerfeld factor at HSE06's harmonic mean mass. That analysis is by our own code. There is no spin–orbit coupling, dispersion term, vibrational entropy or narrowing of the gap by vibrations.", "lab_check": {"result": "This kind missed most of the marks that were set before it was compared with measurements. Only its levels passed. The figures are HSE06's, mostly for Si, Ge and GaN, and no gate oxide or silicon nitride was checked.", "levels": "Passed in HSE06 and DD-r²SCAN, and missed in the other two. 55 of 57 were found, and missed by 0.13 eV on average (10% of the gap), and by up to 0.67. DD-r²SCAN's missed by 0.13, HISS's by 0.18 and r²SCAN's by 0.28. Differences within a host missed by 0.14 eV, which is 90% of their mean size, though those over 0.2 eV had the right sign in 93% of pairs. The only three in oxides (Ga₂O₃ and ZnO) were all about 0.4 eV too shallow (34 to 71% of their depth). HSE06's gaps of GaN and AlN are 8% too narrow, and the other hybrids' 5 to 16% too wide. Oxides' gaps may be further off.", "relaxation_energies": "Missed. 20 were too large by 0.17 eV on average (53% of the measured mean), as an offset and not a factor, and the other hybrids' were larger still. In GaN about 0.07 eV of that comes from how the measured ones are defined. Changes within a host were good to 28%, and those over 0.1 eV had the right sign in 96% of pairs. Ten phonon energies were 37% too low, largely as they leave out the ions beyond the cell.", "light": "Missed. All 16 energies were too low, by 0.45 eV on average (17%; DD-r²SCAN's missed by 12% and HISS's by 11%) and by up to 1.3 in ZnO, though changes over 0.2 eV within a host all had the right sign. Ten widths in GaN were within 11% on average, but their order was unreliable.", "cross_sections": "Missed badly. 30 of 44 got a value. The 16 that release under three times their relaxation energy were off by a median factor of 10, and by up to 10⁵. The other 14 were off by a median factor of about 6,000, and by up to 10¹⁰ or more, nearly all too low, as were all 7 at attractive centres.", "barriers": "Missed. The cross-sections' own had a value for only 11, which missed by 0.02 eV on average, or as much as their size. Of the 16 classical barriers on the curves, 8 were under 0.1 eV, and the rest were 0.12 to 2.3 eV. So a high barrier or a small cross-section here doesn't show that the real capture is slow."}, "known_error": "A random sample, of 69 levels of 25 defects, was repeated in HSE06 in a cell about twice as large, at one k-point. In gaps over 2 eV the levels moved by 0.3% of the gap on average, the relaxation energies by 1.5% of their mean and the barriers by 5% of theirs. In narrower gaps those were 1.3%, 7% and 27%, the last mostly in a few cases. Cross-sections typically moved under twofold, but at worst by over 10⁵ (in Ge). By the later, fuller set of those repeats, about one in nine distances between the minima, and one in seven Huang–Rhys factors, moved by 10% or more. Searching 26 crossings in all coordinates changed their barriers by about 20% of their mean, and lowered 5 by over 0.1 eV. In a small cell, VASP's HSE06 repeated 172 sums of the two relaxation energies to 0.3% of their mean in the wider gaps, and to 0.5% in the narrower. In one more it ended in another electronic state, and was 55% higher. A barrier that rests on an extended curve is rough. Searching 61 defects again, with three times the random moves, found a lower state at 7 of their 183 stable charges (4%).", "definitions": "Q is the mass-weighted distance along the straight line from the higher charge's minimum (x = 0) to the lower's (x = 1). A charge's relaxation energy is its energy at the other's structure above its own minimum. Its phonon energy is from the cell's curvature along Q about that minimum, and its Huang–Rhys factor counts the phonons in its relaxation. A barrier on the curves is the least classical energy at which the two states meet, with the carrier at its band's edge. Tunnelling or a crossing off the line can make a real activation energy far lower, and a repulsive centre's field adds to it. Marcus's is (released − λ)²/4λ, for the mean relaxation energy λ, where the two are within twofold. A capture is inverted if it releases more than the final charge's relaxation energy. Light's energies are vertical ones, between the level and that band's edge. They're given where they lie in the gap and both charges keep the carrier on the defect, and don't show that it glows. A width is at half height, for a Gaussian. It takes one vibration along the line for all those in the cell, and so is narrower than they would give wherever soft and stiff ones both take part. A cross-section is for direct capture by many phonons alone, into one final structure, and is the coefficient over √(3kT/m), with the density-of-states mass. It leaves out capture through excited or hydrogen-like states, other vibrations, Auger capture and light, so a real one can be far larger. The carrier is taken to be in its band, though many oxides trap holes by themselves. A host's atom between the sites, with an empty site beside it, has sometimes just swung aside by about 1 Å, with its bonds whole. A small v is a vacancy.", "notes_with_values_in_HSE06_unless_they_name_another_method": ["Some of these results are doubtful; see the notes after them."], "band_gap_eV": {"HSE06": 3.21, "DD-r²SCAN": 3.69, "HISS": 4.06, "r²SCAN": 2.36}, "level_above_valence_band_eV": {"HSE06": 0.09, "DD-r²SCAN": 0.36, "HISS": 0.37}, "distance_between_the_minima_u½Å": {"HSE06": 1.93, "DD-r²SCAN": 2.0, "HISS": 2.01}, "longest_move_of_an_atom_Å": {"HSE06": 0.16, "DD-r²SCAN": 0.16, "HISS": 0.15}, "part_of_each_relaxation_energy_from_ions_beyond_the_cell_eV": 0.14, "states": [{"charge": 1, "net_spin_μB": 5, "structure_in_HSE06": "One Fe lies on a 4-fold site of Ga, with 4 N at 1.82 to 1.94 Å. One Ca lies on a 4-fold site of Ga, with 4 N at 2.20 to 2.31 Å. Those two atoms are 3.20 Å apart.", "relaxation_is_a_rough_one_from_an_extended_curve_in": "HSE06 and DD-r²SCAN", "relaxation_energy_eV": {"HSE06": 0.55, "DD-r²SCAN": 0.58, "HISS": 0.69}, "phonon_energy_meV": {"HSE06": 31, "DD-r²SCAN": 32, "HISS": 34}, "Huang_Rhys_factor": {"HSE06": 15.0, "DD-r²SCAN": 15.0, "HISS": 18.0}}, {"charge": 0, "net_spin_μB": 4, "structure_in_HSE06": "One Fe lies on a 4-fold site of Ga, with 4 N at 1.82 to 1.95 Å. One Ca lies on a 4-fold site of Ga, with 4 N at 2.21 to 2.28 Å. Those two atoms are 3.14 Å apart.", "relaxation_energy_eV": {"HSE06": 0.64, "DD-r²SCAN": 0.68, "HISS": 0.75}, "phonon_energy_meV": {"HSE06": 34, "DD-r²SCAN": 34, "HISS": 36}, "Huang_Rhys_factor": {"HSE06": 16.0, "DD-r²SCAN": 17.0, "HISS": 18.0}}], "electron_capture": {"reaction": "Ca_Ga–Fe_Ga(+1) + e⁻ → Ca_Ga–Fe_Ga(0)", "centre": "attractive", "energy_released_eV": {"HSE06": 3.12, "DD-r²SCAN": 3.33, "HISS": 3.68}, "barrier_rests_on_an_extended_curve_in": "HSE06, DD-r²SCAN and HISS", "barrier_on_the_curves_eV": {"HISS": "over 2.5"}, "Marcus's_barrier_eV": {"HSE06": "over 2.5", "DD-r²SCAN": "over 2.5", "HISS": "over 2.5"}, "emitted_light_eV": {"HSE06": 2.48, "DD-r²SCAN": 2.65, "HISS": 2.93}, "its_width_at_0_K_eV": {"HSE06": 0.41, "DD-r²SCAN": 0.41, "HISS": 0.44}, "doubts_on_the_cross_section": "In HSE06 the capture releases over three times its relaxation energy, where one vibration gives far too little, and other routes usually take over. The coupling along the line is very weak, as it is where symmetry forbids it, so other vibrations, or a band just past the edge, may carry the capture. An attractive centre often captures much faster through its hydrogen-like states.", "direct_multiphonon_cross_section_at_300_K_cm²": {"HSE06": "under 1e-24", "DD-r²SCAN": "under 1e-24", "HISS": "under 1e-24"}, "in_HSE06": {"coupling_eV_per_u½Å": 0.0012, "coupling_taken_at": "Ca_Ga–Fe_Ga(+1)", "Sommerfeld_factor_at_300_K": 7.4}}, "hole_capture": {"reaction": "Ca_Ga–Fe_Ga(0) + h⁺ → Ca_Ga–Fe_Ga(+1)", "centre": "neutral", "energy_released_eV": {"HSE06": 0.09, "DD-r²SCAN": 0.36, "HISS": 0.37}, "barrier_rests_on_an_extended_curve_in": "HSE06 and DD-r²SCAN", "barrier_on_the_curves_eV": {"DD-r²SCAN": 0.02, "HISS": 0.04}, "Marcus's_barrier_eV": {"HSE06": 0.11, "DD-r²SCAN": 0.03, "HISS": 0.04}, "absorbed_light_that_frees_the_carrier_eV": {"HSE06": 0.73, "DD-r²SCAN": 1.04, "HISS": 1.13}, "doubts_on_the_cross_section": "The coupling along the line is very weak, as it is where symmetry forbids it, so other vibrations, or a band just past the edge, may carry the capture.", "direct_multiphonon_cross_section_at_300_K_cm²": {"HSE06": 2.1e-18, "DD-r²SCAN": 7e-17, "HISS": 3.1e-17}, "its_range_among_the_hybrids_in_decades": 1.5, "in_HSE06": {"coupling_eV_per_u½Å": 0.0035, "coupling_taken_at": "Ca_Ga–Fe_Ga(+1)", "Sommerfeld_factor_at_300_K": 1.0, "coefficient_at_300_K_cm³_per_s": 2.1e-11, "cross_section_cm²": {"150 K": 5.4e-19, "450 K": 4e-18}, "its_activation_energy_near_300_K_eV": 0.05}}, "agreement_between_methods": {"the_level_lies": {"in the gap's lower half": "HSE06, DD-r²SCAN and HISS"}, "the_lower_barrier_on_the_curves_is": {"the hole's": "HSE06, DD-r²SCAN and HISS"}, "the_electron's_capture_is": {"inverted": "HSE06, DD-r²SCAN and HISS"}, "the_hole's_capture_is": {"not inverted": "HSE06, DD-r²SCAN and HISS"}, "range_of_λ_among_the_hybrids_as_percent_of_its_mean": 19}, "atoms_in_HSE06": {"orbital_that_takes_the_carrier": "By Löwdin's projections at x = 0.5 and one k-point, which can make like atoms differ, it has 59% on N7 (mostly p), 6% on N11 (mostly p), 6% on N12 (mostly p) and 6% on N10 (mostly p), and 9% on the half of the atoms that is furthest from the defect.", "bonds_and_near_distances_that_change_most_Å_from_+1_to_0": ["N7–Ga1 1.970 → 1.894", "Ga2–N7 1.971 → 1.900", "N7–Ga3 1.971 → 1.900", "N7–Ca1 2.305 → 2.236", "Ga1–N9 1.930 → 1.963", "Ga1–N8 1.929 → 1.962"], "columns": "atom | place at x = 0, in Å from the defect's middle | move to x = 1, in Å | moments at x = 0 and 1, in μB | Bader charges likewise", "nearest_atoms": ["Fe1 | -0.78 -0.45 -1.32 | -0.01 0.00 -0.01 | 3.56 3.59 | 1.60 1.59", "Ca1 | 0.78 0.45 1.32 | 0.02 0.01 -0.09 | 0.06 0.00 | 1.48 1.47", "N1 | -1.04 -0.60 0.47 | -0.02 -0.01 -0.01 | -0.06 -0.09 | -1.48 -1.45", "N2 | -2.33 0.51 -1.90 | -0.01 0.00 -0.01 | 0.08 0.09 | -1.59 -1.60", "N3 | -0.72 -2.27 -1.90 | -0.01 -0.01 -0.01 | 0.09 0.10 | -1.59 -1.60", "N4 | 0.83 0.48 -1.89 | 0.00 0.00 0.01 | 0.12 0.12 | -1.63 -1.64", "N5 | 2.62 -0.53 0.61 | 0.04 -0.02 -0.02 | 0.00 -0.01 | -1.73 -1.74", "N6 | 0.85 2.53 0.61 | 0.00 0.04 -0.02 | 0.00 -0.01 | -1.73 -1.74", "N7 | 0.85 0.49 3.63 | -0.01 0.00 -0.16 | 0.66 0.00 | -1.33 -1.74", "Ga1 | -0.83 -0.48 3.97 | 0.09 0.05 -0.02 | 0.02 0.00 | 1.67 1.68", "Ga2 | 2.54 -0.48 3.96 | -0.09 0.05 -0.03 | 0.02 0.00 | 1.68 1.68", "Ga3 | 0.86 2.43 3.96 | 0.00 -0.10 -0.02 | 0.02 0.00 | 1.68 1.68", "N8 | -0.74 -2.26 3.23 | 0.00 0.00 0.01 | -0.01 -0.01 | -1.68 -1.68", "N9 | -2.33 0.49 3.24 | 0.00 0.00 0.01 | 0.00 -0.01 | -1.68 -1.68", "N10 | -0.75 -0.44 5.89 | -0.01 -0.01 0.00 | 0.05 0.00 | -1.66 -1.69", "N11 | 0.85 2.34 5.89 | 0.00 0.01 0.00 | 0.05 0.00 | -1.66 -1.69", "N12 | 2.46 -0.43 5.89 | 0.01 0.00 0.00 | 0.05 0.00 | -1.66 -1.69"]}, "curves_in_HSE06": {"columns": "x | Q in u½Å | the cell's energy in eV above its own minimum, of Ca_Ga–Fe_Ga(+1) | of Ca_Ga–Fe_Ga(0). Brackets mark a point that the curve leaves out, as one charge's electrons are changing their state there or before it, and a dash one that wasn't obtained.", "points": ["-2.45 | -4.73 | 2.590 | (3.342)", "-1.79 | -3.45 | 1.394 | (2.138)", "-1.17 | -2.26 | 0.600 | (1.338)", "-0.58 | -1.13 | 0.149 | (0.882)", "0.00 | 0.00 | 0.000 | 0.498", "0.25 | 0.48 | 0.026 | 0.283", "0.50 | 0.97 | 0.100 | 0.127", "0.75 | 1.45 | (0.200) | 0.032", "1.00 | 1.93 | (0.259) | 0.000", "1.52 | 2.95 | (0.421) | 0.143", "2.07 | 4.00 | (0.875) | 0.603", "2.63 | 5.08 | – | 1.401", "3.21 | 6.21 | – | 2.599"]}, "host_crystal": {"primitive_cell_Å": ["3.1839 0.0000 0.0000", "-1.5920 2.7574 0.0000", "0.0000 0.0000 5.1846"], "supercell_matrix": [[3, -1, 1], [-2, -3, 2], [1, -2, -2]], "nearest_image_Å": 12.6, "means_over_directions_in_r²SCAN": {"optical_permittivity": 5.43, "static_permittivity": 9.95, "mean_longitudinal_optical_phonon_meV": 91}, "masses_of_one_band_and_valley_in_HSE06": {"electron": {"density_of_states": 0.2, "harmonic_mean": 0.2}, "hole": {"density_of_states": 1.4, "harmonic_mean": 0.51}}}, "notes_on_the_results": {"notes_with_values_in_HSE06_unless_they_name_another_method": ["In HSE06, DD-r²SCAN and HISS Ca_Ga–Fe_Ga(0) changes its electronic state on the way to the conduction band, probably as its remaining hole hops to the carrier's atom. Its curve is extended from before that change.", "In r²SCAN a carrier spread over the cell on relaxing, so there are no values."]}, "run_times": ["HSE06 relaxation and search for lower electronic states in our DFT code, 3 runs (156 atoms): 33 to 48 s each on one H100.", "HSE06 in our DFT code: both charges' relaxations, the points of both curves, and the searches for lower electronic states (156 atoms): 308 s on one H100.", "HSE06 relaxation of the perfect supercell, and band edges in the primitive cell, in our DFT code (156 atoms): 19 s on one H200.", "HSE06 electron–phonon couplings with the band edges in our DFT code (156 atoms): 93 s on one H100.", "DD-r²SCAN in our DFT code: both charges' relaxations, the points of both curves, and the searches for lower electronic states (156 atoms): 348 s on one H100.", "DD-r²SCAN relaxation of the perfect supercell, and band edges in the primitive cell, in our DFT code (156 atoms): 17 s on one H200.", "HISS in our DFT code: both charges' relaxations, the points of both curves, and the searches for lower electronic states (156 atoms): 361 s on one H100.", "HISS relaxation of the perfect supercell, and band edges in the primitive cell, in our DFT code (156 atoms): 28 s on one H200.", "r²SCAN in our DFT code: both charges' relaxations, the points of both curves, and the searches for lower electronic states (156 atoms): 1,427 s on 32 vCPUs (AMD EPYC 9755).", "r²SCAN relaxation of the perfect supercell, and band edges in the primitive cell, in our DFT code (156 atoms): 12 s on one H200."]}